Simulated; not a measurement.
{"formula": "Ni2PtSn6", "space_group": "P-31m", "property": "electric field gradients and quadrupole couplings", "method": {"name": "r²SCAN", "program": "our DFT code", "known_error": "These runs use's own PAW data, which differ from the ground state's."}, "notes": ["The gradients are for atoms at rest. Vzz is the tensor's principal value of largest size. A coupling is the size of eQVzz/h, for the isotope's tabulated quadrupole moment Q (Stone, IAEA, INDC(NDS)-0833, 2021).", "Spin–orbit coupling is left out, which can move the gradients at and beside Pt and Sn. In our tests it moved some heavy elements' by next to nothing, and Bi's in Bi₂Se₃ by over half.", "We haven't compared a gradient at Pt with measurement, so the known error doesn't cover it.", "The remaining notes are on the crystal's structure and ground state.", "r²SCAN puts grey tin, the reference for Sn, about 0.1 eV per atom too far below white tin, the metal (against the real difference in Mehl et al., arXiv:2010.07168). So a metal's formation energy can be about 0.1 eV too high for each Sn atom, as our fit to measured intermetallics also finds, with a wide scatter. That changes its energy above the hull only where elemental Sn is a competing phase."], "caution": "Some of these results are doubtful; see the notes after them.", "values": {"sites": {"Ni": {"Vzz_1e21_V_per_m2": -1.42, "asymmetry": 0.0, "isotope": "61Ni", "quadrupole_coupling_size_MHz": 5.57, "highest_NQR_line_MHz": 2.78}, "Pt": {"Vzz_1e21_V_per_m2": 1.46, "asymmetry": 0.0, "Vzz_axis": "along c"}, "Sn": {"Vzz_1e21_V_per_m2": -13.8, "asymmetry": 0.74}}}, "structure": {"cell": {"a": 6.409, "c": 5.663}, "sites": [["Ni", "2c", "1/3", "2/3", 0], ["Pt", "1b", 0, 0, 0.5], ["Sn", "6k", 0.367, 0, 0.2697]], "relaxed_in": "r²SCAN", "starting_structure": "a calculated one from the Alexandria database"}, "ground_state": {"method": "r²SCAN", "program": "our DFT code", "energy_above_hull_meV_per_atom": 121, "magnetic_order": "none"}, "notes_on_the_results": {"notes": ["At Pt, a coarser mesh of k-points changes the gradient by 11%.", "By Löwdin's projections in our DFT code, Pt's d orbitals hold 9.08 electrons, and dxy + dx²−y² − (dxz + dyz)/2 − dz² is −0.04, with z along the axis of Vzz. These counts move charge from anions to cations, so they compare only between sites with like neighbours, and to about 0.03 electron. A positive imbalance makes Vzz more positive, but uneven p orbitals, which aren't counted, often outweigh it.", "The gradient at Pt is what is left of large parts that cancel.", "The gradient at Ni is less sure than the known error says. In our repeats of gradients over 0.3 × 10²¹ V/m² that passed our other checks, our DFT code's and VASP's sizes differed by over a quarter at 17 of 48 sites of Ni, against 4% of the sites of most other elements.", "At Ni and Sn, a coarser mesh of k-points may change the gradient by up to a quarter, or by 0.04 × 10²¹ V/m² where it is small."]}, "run_times": {"this_property": ["Our DFT code, r²SCAN single point with electric field gradients (9 atoms, 2,535 k-points): 2.5 min on 4 vCPUs (Intel Xeon).", "Our DFT code, r²SCAN single point with electric field gradients on a coarser k-mesh as a check (9 atoms, 1,100 k-points): 81 s on 4 vCPUs (Intel Xeon).", "Our DFT code, r²SCAN single point (9 atoms, 576 k-points): 37 s on 4 vCPUs (AMD EPYC).", "Together these used 18 vCPU-minutes."]}}